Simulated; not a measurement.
{"formula": "Rb2Au2PuSe4", "space_group": "C2/m", "property": "band gap", "method": {"name": "HSE06, without phonons or spin–orbit coupling", "program": "dft", "known_error": "We have no test on such magnets, and in our tests on four magnetic dioxides of actinides HSE06 missed the measured gap by 0.3 eV on average."}, "notes": ["Whether the gap is direct is judged in the zone of the magnetic cell, which is 4 times as large as the crystal's primitive cell and folds its bands.", "HSE06 with spin–orbit coupling isn't set up here for magnets.", "Spin–orbit coupling, which is left out, splits a partly filled f shell, and may change this gap markedly.", "The remaining notes are on the crystal's structure and ground state.", "A partly filled 5f shell has several states in r²SCAN, and a calculation can end in one that is up to 0.1 eV per atom above the lowest, with another gap and another ranking of the magnetic orders.", "r²SCAN puts the filled 5f levels of plutonium too high and the empty ones too low, which can close a gap.", "r²SCAN+rVV10 can give a metal moments that are too large, or that the real one lacks, and can choose the wrong order."], "caution": "The crystal's structure or ground state is in some doubt; see the notes after the results.", "values": {"band_gap_eV": 0.51, "gap_type": "indirect", "least_direct_gap_eV": 0.73, "band_gap_with_spin_orbit_eV": null}, "structure": {"cell": {"a": 15.077, "b": 4.2, "c": 8.147, "beta": 108.68}, "sites": [["Rb", "4i", 0.1329, 0, 0.5743], ["Au", "4i", 0.3261, 0, 0.0078], ["Pu", "2a", 0, 0, 0], ["Se", "4i", 0.195, 0, 0.1988], ["Se", "4i", 0.4905, 0, 0.2374]], "relaxed_in": "r²SCAN+rVV10", "starting_structure": "a calculated one from the Alexandria database"}, "ground_state": {"method": "r²SCAN+rVV10", "program": "dft", "energy_above_hull_meV_per_atom": 50, "band_gap_eV": 0.0, "band_gap_with_spin_orbit_eV": 0.0, "magnetic_order": "antiferromagnetic", "kind_of_order_is_decided_in_this_method": false}, "notes_on_the_results": {"notes": ["The structure was relaxed as a metal's, since r²SCAN+rVV10 leaves it no gap.", "The remaining notes are on the crystal's structure and ground state.", "The ground state's moments on plutonium are the spins alone, without the orbital moments that spin–orbit coupling brings. The real moments on plutonium, and their order, may be quite different, or they may vanish.", "The magnetic order is undecided, since the lowest states are too close to rank with confidence.", "Spin–orbit coupling takes the ground state's density of states at the Fermi level from 0.31 to 0.38 per eV per atom."]}, "run_times": {"this_property": ["HSE06 single point with band energies, 3 runs (36 atoms, 4 k-points, spin-polarised): from 25 min (bands at 5 k-points) to 38 min (bands at 7 k-points) on 32 vCPUs, summing to 88 min.", "PBEsol+U single point, 2 runs (36 atoms, 4 k-points, spin-polarised): 70 to 75 s each on 4 vCPUs (AMD EPYC).", "PBEsol+U search for the lowest filling of the orbitals (36 atoms, 4 k-points, spin-polarised, light settings): 8.6 min on 16 vCPUs (AMD EPYC).", "Together these used 49 vCPU-hours."]}}